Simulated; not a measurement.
{"formula": "PbO", "space_group": "Cmce", "property": "band gap", "method": {"name": "HSE06, without phonons or spin–orbit coupling, but for the values that name the coupling", "program": "dft", "known_error": "In our tests on 150 semiconductors to which it gave 1 to 4 eV, HSE06 missed the measured gap by 0.3 eV on average, and was up to about 1 eV too narrow in ionic ones."}, "notes": ["HSE06's band edges were sought on its k-mesh, at points where the ground state's bands lie at or near their edges, and where its own levels pointed to a narrower gap. So a place that symmetry doesn't fix is usually taken from those bands, and is only rough.", "The change that spin–orbit coupling makes to the gap is from HSE06 made self-consistent with it.", "In our tests on 16 gaps under 4 eV, HSE06 with the coupling was 0.2 eV narrower than measured on average, and it can be 1 eV narrower in an ionic crystal.", "Coordinates of k are in the reciprocal axes of the conventional cell."], "caution": "The crystal's structure or ground state is in some doubt; see the notes after the results.", "values": {"band_gap_eV": 2.55, "gap_type": "indirect", "valence_top_at": "Γ", "conduction_bottom_at": "near k = (0.39, 0.4, 0.01)", "least_direct_gap_eV": 2.8, "least_direct_gap_at": "near k = (0.39, 0.4, 0.01)", "band_gap_with_spin_orbit_eV": 2.44, "least_direct_gap_with_spin_orbit_eV": 2.68}, "measured": ["Measured on PbO (α-PbO litharge, tetragonal, P4/nmm): band gap 1.92 eV.", "Measured on PbO (P4/nmm): band gap 1.94 eV (300 K, optical absorption).", "Measured on PbO (phase not stated): band gap 1.9 eV (298 K).", "Measured on PbO (P4/nmm): smallest direct gap 2.84 eV (300 K, optical absorption)."], "structure": {"cell": {"a": 4.867, "b": 5.093, "c": 12.068}, "sites": [["Pb", "8f", 0, 0.2405, 0.1352], ["O", "8f", 0, 0.1819, 0.3175]], "relaxed_in": "r²SCAN+rVV10", "starting_structure": "a calculated one from the Open Quantum Materials Database"}, "ground_state": {"method": "r²SCAN+rVV10", "program": "dft", "energy_above_hull_meV_per_atom": 35, "band_gap_eV": 2.05, "band_gap_with_spin_orbit_eV": 1.94, "magnetic_order": "none"}, "notes_on_the_results": {"notes": ["The remaining notes are on the crystal's structure and ground state.", "The crystal lies 35 meV per atom above another structure of this formula, a measured one (COD 9012701) in space group P4/nmm."]}, "run_times": {"this_property": ["HSE06 single point with band energies, 2 runs (8 atoms): 6 s (36 k-points, bands at 1 k-point) and 15 s (98 k-points, bands at 6 k-points) on 16 vCPUs (AMD EPYC).", "HSE06+SOC single point with band energies (8 atoms, 36 k-points, bands at 1 k-point): 35 s on 16 vCPUs (AMD EPYC).", "Together these used 15 vCPU-minutes."]}}